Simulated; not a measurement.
{"formula": "LuPuO4", "space_group": "P4/mmm", "property": "Bader charges", "method": {"name": "r²SCAN+U (U = 1 eV on Pu), with Bader's analysis of the density", "program": "our DFT code", "known_error": "In our tests on over 100 crystals, our DFT code's and VASP's mean charges of an element differed by 0.01 e in the median, and by about 0.3 e at most, in perchlorates, where our DFT code's match a calculation with all the electrons."}, "notes": ["A Bader charge is not an oxidation state: in a salt it's usually smaller, and in an alloy it also counts how the atoms share the space.", "Our own script averages the atoms' charges, and gives any maximum of the density on a bond between two like atoms of a non-metal or metalloid to those atoms.", "The values leave out spin–orbit coupling.", "The remaining notes are on the crystal's structure and ground state.", "r²SCAN+U can choose the wrong magnetic order, or give one to a crystal that really has none."], "caution": "The crystal's structure or ground state is in some doubt; see the notes after the results.", "structure": {"cell": {"a": 3.724, "c": 5.267}, "sites": [["Lu", "1a", 0, 0, 0], ["Pu", "1d", 0.5, 0.5, 0.5], ["O", "4i", 0, 0.5, 0.2575]], "relaxed_in": "r²SCAN+U (U = 1 eV on Pu)", "starting_structure": "a calculated one, made by putting other elements into a structure from the Materials Project or the Crystallography Open Database and relaxing it with the learned potential PET-OMat"}, "values": {"mean_charges_e": {"Lu": 2.25, "Pu": 2.64, "O": -1.22}, "mean_basin_volumes_Å3": {"Lu": 11.3, "Pu": 14.0, "O": 11.9}}, "ground_state": {"method": "r²SCAN+U", "program": "our DFT code", "energy_above_hull_meV_per_atom": 1, "magnetic_order": "ferromagnetic", "kind_of_order_is_decided_in_this_method": false}, "notes_on_the_results": {"notes": ["The remaining notes are on the crystal's structure and ground state.", "The ground state's moments on plutonium are the spins alone, without the orbital moments that spin–orbit coupling brings. The real moments on plutonium, and their order, may be quite different, or they may vanish.", "The magnetic order is undecided, since the lowest states are too close to rank with confidence.", "The gap depends on the order: in r²SCAN+U and on the same k-points, another state, with opposed spins and no net moment, has a gap that is 0.16 eV wider."]}, "run_times": {"this_property": ["Our DFT code, r²SCAN+U single point with Bader charges (6 atoms, 512 k-points, spin-polarised): 89 s on 4 vCPUs (Intel Xeon)."]}}